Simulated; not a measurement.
{"formula": "AgTeF5", "space_group": "C2/c", "property": "spin–orbit splittings at the band edges", "method": {"name": "r²SCAN with spin–orbit coupling", "program": "dft", "known_error": "In our tests on 11 semiconductors with no atom heavier than tellurium, r²SCAN's split-off energies were typically 5% under the measured ones (in Carrier and Wei, arXiv:cond-mat/0403409), while its gaps are usually too narrow, and its spin splittings have had only one test against measurement (Sakano et al., arXiv:1205.3005)."}, "notes": ["The bands, and so the gap, were made self-consistent with spin–orbit coupling, with no atom moved.", "The crystal has an inversion, which with time reversal keeps every level twofold, so no band's spins are split.", "Coordinates of k are in the reciprocal axes of the conventional cell.", "The remaining notes are on the crystal's structure and ground state.", "r²SCAN puts Cu's and Ag's filled d levels too high, so such a compound's gap is typically 1 to 2 eV too narrow, and can close."], "caution": "The crystal's structure or ground state is in some doubt; see the notes after the results.", "structure": {"cell": {"a": 9.435, "b": 6.763, "c": 8.629, "beta": 114.83}, "sites": [["Ag", "4e", 0, 0.4801, 0.25], ["Te", "4a", 0, 0, 0], ["F", "4e", 0, 0.0446, 0.25], ["F", "8f", 0.0453, 0.2949, 0.9967], ["F", "8f", 0.2316, 0.0624, 0.6171]], "relaxed_in": "r²SCAN", "starting_structure": "a calculated one from the Alexandria database"}, "values": {"r²SCAN_gap_without_the_coupling_eV": 1.56, "r²SCAN_gap_with_the_coupling_eV": 1.46, "valence_top_at": "near k = (0.49, 0.5, 0)", "conduction_bottom_at": "near k = (0.49, 0.5, 0)", "valence_spin_splitting_meV": 0, "valence_spin_splitting_coefficient_α_eV_Å": 0, "conduction_spin_splitting_meV": 0, "conduction_spin_splitting_coefficient_α_eV_Å": 0}, "ground_state": {"method": "r²SCAN", "program": "dft", "energy_above_hull_meV_per_atom": 174, "magnetic_order": "none"}, "notes_on_the_results": {"notes": ["Without the coupling, neither edge is a threefold level that lies clear of the other bands, so no split-off energy is given.", "The remaining notes are on the crystal's structure and ground state.", "The crystal's relaxation moved far from the starting structure.", "The crystal lies 174 meV per atom above another structure of this formula, one built by analogy with a form of TlTeF₅, in space group Pnma."]}, "run_times": {"this_property": ["r²SCAN+SOC single point with band energies (14 atoms, 45 k-points, with a search for the band edges over many further k-points): 18 s on 16 vCPUs (AMD EPYC)."]}}